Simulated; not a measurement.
{"formula": "Ni3TeO6", "space_group": "R3", "property": "relaxed structure and ground state", "method": {"name": "vdW-DF2", "program": "VASP 6.6.1", "in_general": "The crystal is relaxed with density functional theory in VASP, a plane-wave PAW code, using vdW-DF2, a nonlocal van der Waals functional, with spin. DFT starts from a learned potential's guess (PET-MAD or PET-OMat) where that lies near the starting structure, and from the starting structure too where the guess goes far. A few collinear magnetic orders are tried wherever a moment survives, and the relaxation keeps the starting symmetry unless such an order lowers it. All this is at 0 K, for perfectly ordered crystals, without zero-point energy, spin–orbit coupling or a Hubbard U. VASP gives the energies, forces and stresses, and our own optimiser moves the atoms and the cell, with the stress corrected for the finite cutoff.", "caveats": ["This functional's exchange is a GGA's, which makes a magnetic insulator's gap far too narrow, or closes it. In our test rev-vdW-DF2 gave NiCl₂ 1.0 eV, where HSE06 gave 4.2."]}, "notes": ["This functional's exchange is a GGA's, which makes a magnetic insulator's gap far too narrow, or closes it. In our test rev-vdW-DF2 gave NiCl₂ 1.0 eV, where HSE06 gave 4.2."], "values": {"volume_Å3_per_atom": 11.37, "density_g_per_cm3": 5.84, "formation_energy_eV_per_atom": -1.021, "band_gap_eV": 0.25, "least_direct_gap_eV": 0.36, "magnetic_order": "ferrimagnetic", "net_spin_moment_μB_per_formula_unit": 2.0, "largest_atomic_spin_moment_μB": 1.5}, "structure": {"cell": {"a": 5.264, "c": 14.215}, "sites": [["Ni", "3a", 0, 0, 0], ["Ni", "3a", 0, 0, 0.2056], ["Ni", "3a", 0, 0, 0.4949], ["Te", "3a", 0, 0, 0.6966], ["O", "9b", 0.0294, 0.6788, 0.7633], ["O", "9b", 0.0341, 0.3693, 0.2675]], "relaxed_in": "vdW-DF2", "starting_structure": "a measured one from the Crystallography Open Database", "before_relaxation": {"space_group": "R3", "cell": {"a": 5.109, "c": 13.767}, "sites": [["Ni", "3a", 0, 0, 0], ["Ni", "3a", 0, 0, 0.2017], ["Ni", "3a", 0, 0, 0.4939], ["Te", "3a", 0, 0, 0.6958], ["O", "9b", 0.032, 0.6917, 0.7659], ["O", "9b", 0.04, 0.3702, 0.2718]]}}, "measured": ["Measured at 292 K: a = 5.109 Å and c = 13.767 Å (Becker and Berger, Acta Crystallographica E, 2006; COD 2211031). The relaxed volume is 9.6% larger. In the measured cell, the relaxed fractional coordinates put every atom within 0.08 Å of its measured place."], "notes_on_the_results": {"notes": ["Relaxed Ni₃TeO₆: space group R3, 10 atoms in the primitive cell, 11.37 Å³ per atom, 5.84 g/cm³", "Neighbours: Ni1 has 6 O (3 at 2.07 and 3 at 2.13 Å) [NiO₆ octahedron, angles 83 to 101°]. Ni2 has 6 O (3 at 2.06 and 3 at 2.25 Å) [NiO₆ octahedron, angles 78 to 103°]. Ni3 has 6 O (3 at 2.08 and 3 at 2.18 Å) [NiO₆ octahedron, angles 77 to 102°]. Te has 6 O (3 at 2.01 and 3 at 2.08 Å) [TeO₆ octahedron, angles 82 to 100°]. O1 has 1 Te at 2.01 Å and 3 Ni (1 at 2.08, 1 at 2.13 and 1 at 2.25 Å). O2 has 3 Ni (1 at 2.06, 1 at 2.07 and 1 at 2.18 Å) and 1 Te at 2.08 Å. The shortest Ni–Ni distance is 2.92 Å.", "Formation energy: −1.021 eV per atom, from ferromagnetic fcc Ni (space group Fm-3m), trigonal Te (space group P3_121) and O₂ molecules.", "Magnetism: ferrimagnetic, with a net moment of 2.00 μB per formula unit (μ₀M = 0.205 T). Spins are opposed in all of the Ni1–Ni2 pairs at 2.92 Å and in none of the Ni2–Ni3 pairs at 3.10 Å. The moments within atomic spheres, whose radii are about 0.4 of each atom's shortest bond and so grow with it, are Ni1 −1.41, Ni2 1.50, Ni3 1.47, O2 0.09 μB.", "This is the lowest state found from 17 collinear starts. On the structure relaxed from parallel spins, rougher runs with fewer k-points give the states these energies in meV per Ni, by the share of pairs that are opposed: this order (all of Ni1–Ni2 at 2.94 Å, none of Ni2–Ni3 at 3.12 Å, all of Ni1–Ni2 at 3.53 Å and all of Ni1–Ni3 at 3.90 Å), −47; none of Ni1–Ni2 at 2.94 Å, none of Ni2–Ni3 at 3.12 Å, all of Ni1–Ni2 at 3.53 Å and all of Ni1–Ni3 at 3.90 Å, −41; none of Ni1–Ni2 at 2.94 Å, all of Ni2–Ni3 at 3.12 Å, none of Ni1–Ni2 at 3.53 Å and all of Ni1–Ni3 at 3.90 Å, −34; parallel, 0. With each relaxed and with the full k-points, this state lies 54 meV per Ni below parallel spins. The list leaves out further states, from −34 up.", "Band gap (vdW-DF2): 0.25 eV, from the top of the valence bands at a point near k = (0, 0, 1.1) in the minority spin to the bottom of the conduction bands at Γ in the other. The least direct gap within one spin is 0.36 eV, at Γ. Here k is in the reciprocal axes of the conventional cell."]}, "run_times": {"this_calculation": ["VASP, vdW-DF2 single point, 9 runs (10 atoms): from 36 s (50 k-points, spin-polarised, light settings) to 3.0 min (432 k-points, spin-polarised) on 16 vCPUs (AMD EPYC), summing to 16 min.", "VASP, vdW-DF2 single point, 13 runs (20 atoms, spin-polarised): from 63 s to 5.6 min (both of those: 64 k-points, light settings) on 32 vCPUs, summing to 45 min.", "The learned potential PET-OMat, finite-difference Hessian to precondition DFT's relaxation, 4 runs: from 8 s to 11 s (both of those: 10 atoms) on 4 vCPUs (AMD EPYC), summing to 36 s.", "VASP, vdW-DF2 relaxation, 3 runs (10 atoms, spin-polarised): from 3.7 min to 5.2 min (both of those: 98 k-points, 4 steps) on 16 vCPUs (AMD EPYC), summing to 14 min.", "VASP, vdW-DF2 relaxation (20 atoms, 49 k-points, spin-polarised, 4 steps): 6.1 min on 32 vCPUs (AMD EPYC).", "VASP, vdW-DF2 single point with band energies (10 atoms, 6×6×6 k-mesh, bands at 184 k-points, spin-polarised): 4.8 min on 16 vCPUs (AMD EPYC).", "Together these used 37 vCPU-hours."]}}